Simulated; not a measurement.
{"formula": "K4Pa3Si4O17", "space_group": "C2/m", "property": "refractive index and optical absorption", "method": {"name": "r²SCAN by independent particles, moved to HSE06's gap, without excitons, local fields, phonons or spin–orbit coupling", "program": "dft"}, "notes": ["Optical spectrum by independent particles, in the DFT code with r²SCAN, without excitons, local fields, phonons or spin–orbit coupling. Every transition is moved up by 0.78 eV, which makes the least direct gap 0.85 eV, as in HSE06. That is also its band gap.", "Coordinates of k are in the reciprocal axes of the conventional cell.", "The remaining notes are on the crystal's structure and ground state.", "Few compounds of Pa have been made, so a missing competing phase is likelier than usual.", "A partly filled 5f shell has several states in r²SCAN, and a calculation can end in one that is up to 0.1 eV per atom above the lowest, with another gap and another ranking of the magnetic orders.", "r²SCAN puts the filled 5f levels of protactinium too high and the empty ones too low, so the real gap may be much wider than r²SCAN's, as it was by 1.5 to 2 eV in our tests of three dioxides.", "r²SCAN can choose the wrong magnetic order, or give one to a crystal that really has none."], "caution": "Some of these results are doubtful; see the notes after them.", "values": {"refractive_index_at_589_nm": null, "onset_of_direct_absorption_at_1_per_μm_eV": null}, "structure": {"cell": {"a": 11.564, "b": 7.556, "c": 11.724, "beta": 107.69}, "sites": [["K", "4i", 0.2855, 0, 0.4717], ["K", "4i", 0.3371, 0, 0.0523], ["Pa", "2a", 0, 0, 0], ["Pa", "4i", 0.059, 0, 0.6881], ["Si", "8j", 0.1547, 0.2962, 0.2358], ["O", "2c", 0, 0, 0.5], ["O", "4i", 0.109, 0, 0.8765], ["O", "4i", 0.3976, 0, 0.7902], ["O", "8j", 0.0837, 0.2013, 0.3191], ["O", "8j", 0.1298, 0.2053, 0.1054], ["O", "8j", 0.2021, 0.2003, 0.6882]], "relaxed_in": "r²SCAN", "starting_structure": "a guess, made by putting other elements into another crystal's structure, and relaxing or resizing it with learned potentials"}, "ground_state": {"method": "r²SCAN", "program": "dft", "energy_above_hull_meV_per_atom": 6, "magnetic_order": "ferromagnetic", "kind_of_order_is_decided_in_this_method": false}, "notes_on_the_results": {"notes": ["The unshifted direct gap is under 0.15 eV. The dipoles grow as one over that gap, and a shift doesn't shrink them, so the absorption near the edge can be far too high. So none of the figures in these notes is given as a value.", "The transition across r²SCAN's least direct gap, at the zone-boundary point k = (1, 0, 0), is weak: its Kane energy 2|p|²/m is 0.01 eV, as a mean over polarisations. No transition at that point up to 3.0 eV higher has a mean Kane energy of 1 eV. But absorption is strong just above that gap, from transitions at other k-points, so this one doesn't describe the edge, which is given no Kane energy.", "Averaged over polarisations, absorption reaches 1 per μm (10⁴ cm⁻¹) at 0.85 eV, which is at the band gap of 0.85 eV, and 10 per μm at 0.85 eV. At 589 nm (2.10 eV) it is 0.08 per μm.", "Some polarisation reaches 1 per μm at 0.85 eV, and each has done so by 4.53 eV. But they don't all reach it at once until 5.37 eV, so no spread is given.", "With the ions held, the mean permittivity is 4.84 in the static limit, for a long-wave index of 2.20 and a birefringence of 1.352. At 589 nm the mean refractive index is 1.57 (1.33 at 10° from c, 1.66 along b and 1.70 nearly perpendicular to the bc plane), with a birefringence of 0.365. That photon's energy lies above the direct gap, so the index there is the real part of a complex one, and can change fast with the wavelength. The mean index rises by 0.1033 from 656 to 486 nm, for an Abbe number of 5.5, which doesn't count, since the crystal absorbs at or near those wavelengths.", "Sunlight (AM1.5G) offers 52.3 mA/cm² above the band gap of 0.85 eV, of which a film 500 nm thick on a mirror, with no reflection at its front, absorbs 11.1. With only the radiative loss of a perfect absorber with that gap, the film's efficiency would be 5.4%.", "The shift exceeds the gap that it corrects, so the strength of the absorption near the edge is uncertain. In a magnet one shift for all transitions is crude, and those within an ion's own shell, which colour many such crystals, are missing. With Pa, spin–orbit coupling could lower the edge by anything from almost nothing to about 1.2 eV, and no value from this spectrum is corrected for that. If p, d or f levels of Pa form a band edge, spin–orbit coupling mixes them, which can brighten a weak or forbidden transition, though not one that parity forbids, and can shrink the spread between polarisations. r²SCAN misplaces the f levels of Pa, so the transitions from or to them are unreliable.", "The remaining notes are on the crystal's structure and ground state.", "The ground state's moments on protactinium are the spins alone, without the orbital moments that spin–orbit coupling brings. The real moments on protactinium, and their order, may be quite different, or they may vanish.", "The magnetic order is undecided, since the lowest states are too close to rank with confidence."], "on_the_method": {"known_error": "Our tests don't cover a spectrum that fails its checks."}}, "run_times": {"this_property": ["HSE06 single point with band energies, 3 runs (28 atoms, 18 k-points, spin-polarised): from 7.9 min (bands at 5 k-points) to 18 min (bands at 9 k-points) on 16 vCPUs, summing to 38 min.", "PBEsol+U single point, 2 runs (28 atoms, 9 k-points, spin-polarised): 36 to 44 s each on 4 vCPUs (Intel Xeon).", "PBEsol+U search for the lowest filling of the orbitals (28 atoms, 9 k-points, spin-polarised, light settings): 53 s on 4 vCPUs (Intel Xeon).", "r²SCAN single point with independent-particle optics, 2 runs (28 atoms, 240 k-points, spin-polarised): 3.0 min (1 k-point for the optics, 70 empty bands) and 49 min (134 empty bands, k·p interpolation between the k-points) on 16 vCPUs.", "Together these used 24 vCPU-hours."]}}